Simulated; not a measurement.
{"material": "amorphous SiO₂/largely crystalline HfO₂ with an oxide layer of 75% B and 25% Hg", "family": "dipole layers between amorphous silica and largely crystalline hafnia", "design": {"dopant": "Hg", "codopant": "B", "share": 75}, "added_cations_1e14_per_cm2": {"B": 5.44, "Hg": 1.81}, "method": "Learned potentials made this structure. NEP89 quenched the two films, and PET-MAD relaxed them, and then, with every mass set to 25 u, melted the middle of the stack at 5000 K, held it at 3200 K for 4.5 ps, cooled it to 1400 K in 9 ps and then to 100 K, and relaxed it. r²SCAN at 500 eV (PAW, Γ point, dipole correction) then relaxed it for up to 12 steps, towards 0.12 eV/Å. Atoms tagged 0 stayed where the potentials put them, and those tagged 2 moved as one body. The undoped stacks' and crystalline oxides' values were calculated beforehand in the DFT code, with the same PAW files. A threshold shift is the vacuum step of a blank, which is the same stack with a layer of HfO₂, less this stack's.", "check_against_measurements": "This method missed its check: for six elements, differences between mean shifts were 0.32 V off, where 0.25 was allowed and predicting no change gives 0.44. That supports a large change's direction, and not its size. The other quantities are unchecked. No measured shift was compared for B. No measured shift was compared for Hg.", "limits": "There is no silicon channel, gate metal or fixed charge, and the layer was put at the interface by hand. The potentials have no explicit long-range electrostatics. PET-MAD's energies favour large dipoles more than r²SCAN's do, so it probably exaggerates differences between layers. The slab's free faces can set its gap. The melt's height is fixed by an assumed volume for each oxide, which the added thickness mostly repeats.", "note": "This is one small glass. Its step scatters from glass to glass by 0.6 to 1.2 V, depending on the layer, so only the mean of many is a prediction. A state's shares are as the DFT code divides it among the atoms, and another division would give other shares.", "zero_of_the_shifts": "The blank only adds HfO₂ to HfO₂, which should shift nothing, yet its vacuum step lies 0.26 ± 0.05 V from that of the stack with no layer, for an unknown cause. So the zero of these shifts is unsure by about that much, and those from the blank were mostly more negative than the measured ones.", "threshold_shift_of_all_cells_V": {"mean": -0.563, "standard_error": 0.1, "cells": 96, "mean_from_the_stack_with_no_layer": -0.303}, "r2SCAN": {"vacuum_step_hafnia_less_silica_eV": -0.749, "slab_gap_eV": 3.24, "highest_filled_state_shares": {"Si": 0.0, "O": 0.94, "Hf": 0.03, "B": 0.03, "Hg": 0.0}, "lowest_empty_state_shares": {"Si": 0.02, "O": 0.49, "Hf": 0.07, "B": 0.01, "Hg": 0.41}, "threshold_shift_V": -1.103, "largest_force_left_eV_per_angstrom": 0.069, "dopants": {"B": {"effective_coordination_number": 2.92, "oxygen_bond_angstrom": 1.367, "share_of_its_oxygens_on_Si": 0.07, "share_of_its_oxygens_on_Hf": 0.8}, "Hg": {"effective_coordination_number": 2.01, "oxygen_bond_angstrom": 2.003, "share_of_its_oxygens_on_Si": 0.5, "share_of_its_oxygens_on_Hf": 0.75}}, "Si_O_Si_bridges": 46, "oxygens_on_one_Si": 4, "O_O_bonds": 0}, "structure_from_the_learned_potentials": {"cell_angstrom": [10.5, 10.5, 29.0], "elements": "Si Si Si O O O O O Si O O O O O O O O O Si O Si O O O Si O O O O O Si O Si O O Si Si O Si Si Si O O O Si O O O Si O O Si O Si Si O O O O O O O O Si O O O Si Si O Si Si Hf O O Hf Hf O Hf O O O O O O Hf O Hf O Hf Hf O O Hf Hf O O O O Hf O O Hf O O O O Hf Hf Hf O Hf O O O O O Hf O O O O O Hf O Hf Hf O Hf O O O Hf O Hf O O O O O Hf O O O O O O O O B Hg O O Hg B B B O O B B O O", "tags": "1010001100100101101101001010101101011000111101100110110100011001010110001221222122211212222212121222111211211122111121211121212211112222212111211111111111111111111", "positions_angstrom": [[4.855, 7.842, 11.503], [5.356, 6.507, 6.053], [5.546, 1.603, 9.403], [4.18, 5.397, 5.892], [1.628, 4.806, 5.82], [1.114, 8.47, 7.987], [4.596, 2.183, 10.574], [4.735, 3.77, 12.632], [8.049, 5.33, 6.265], [6.78, 2.412, 8.717], [4.006, 7.851, 16.497], [6.089, 2.103, 6.201], [2.906, 4.525, 8.116], [2.839, 1.896, 12.501], [0.042, 10.028, 6.188], [7.497, 2.712, 11.709], [5.122, 6.426, 12.282], [6.75, 5.894, 5.459], [2.853, 5.593, 9.329], [5.523, 9.056, 12.309], [1.043, 8.726, 6.395], [5.474, 7.918, 10.003], [2.514, 9.02, 5.835], [9.442, 9.755, 8.521], [0.217, 1.722, 9.725], [4.476, 9.098, 7.739], [3.25, 7.908, 11.328], [7.927, 3.803, 6.773], [2.177, 9.84, 12.512], [8.487, 1.21, 6.97], [0.234, 4.712, 10.601], [1.336, 0.914, 10.562], [0.017, 8.71, 9.145], [0.202, 4.911, 12.207], [3.513, 2.834, 6.179], [1.673, 0.826, 12.143], [7.833, 1.258, 11.107], [0.571, 7.324, 5.734], [4.574, 1.642, 6.552], [4.758, 7.742, 8.573], [4.388, 2.248, 12.18], [9.231, 1.313, 10.278], [6.543, 0.6, 10.253], [5.309, 1.161, 13.027], [0.358, 5.767, 6.173], [0.586, 3.241, 10.083], [0.827, 8.873, 10.525], [5.62, 6.753, 7.635], [9.351, 6.058, 8.699], [1.406, 5.714, 10.063], [9.27, 5.013, 9.931], [4.083, 9.208, 6.158], [3.844, 5.06, 10.499], [1.173, 5.83, 13.192], [9.804, 0.37, 7.392], [9.56, 7.455, 9.438], [4.896, 7.964, 5.434], [0.142, 5.61, 7.794], [4.504, 1.344, 8.157], [7.76, 0.144, 12.34], [2.721, 5.385, 12.938], [0.369, 1.413, 8.097], [4.37, 0.25, 5.734], [4.082, 5.166, 12.104], [9.456, 5.36, 5.438], [1.06, 7.392, 12.712], [3.315, 7.041, 8.739], [1.791, 8.467, 11.757], [6.28, 10.322, 12.934], [8.207, 6.273, 7.585], [3.06, 4.377, 6.493], [7.349, 2.369, 7.181], [5.144, 0.871, 15.718], [9.799, 5.257, 23.51], [6.302, 8.064, 23.566], [9.694, 5.708, 16.052], [1.053, 9.215, 23.135], [9.801, 0.007, 23.511], [8.05, 3.964, 23.139], [4.819, 0.36, 17.542], [1.051, 7.745, 21.744], [1.049, 5.221, 21.552], [2.8, 5.257, 23.506], [4.466, 6.329, 18.063], [8.461, 5.988, 17.746], [2.801, 1.381, 22.036], [8.527, 1.68, 17.905], [8.053, 9.214, 23.139], [6.298, 2.814, 23.566], [6.3, 1.378, 22.041], [1.05, 3.965, 23.134], [8.049, 2.494, 21.753], [10.188, 3.681, 16.692], [2.802, 6.631, 22.036], [7.825, 7.653, 18.715], [4.559, 10.47, 21.553], [1.618, 3.605, 19.182], [2.802, 8.067, 23.561], [4.556, 5.221, 21.554], [4.551, 3.965, 23.136], [2.972, 1.008, 19.904], [2.567, 6.228, 19.77], [0.078, 9.485, 16.799], [8.052, 7.744, 21.75], [6.352, 7.64, 17.185], [9.968, 1.059, 19.933], [8.05, 5.218, 21.556], [4.809, 10.368, 19.418], [0.12, 2.5, 18.458], [1.504, 10.206, 19.547], [4.554, 7.745, 21.748], [9.799, 1.379, 22.039], [1.955, 8.734, 16.251], [5.795, 3.988, 19.597], [3.227, 9.003, 19.183], [3.8, 9.885, 15.147], [8.05, 10.469, 21.556], [7.629, 4.677, 19.25], [6.3, 5.255, 23.513], [9.558, 7.848, 15.902], [0.869, 0.611, 17.853], [3.883, 2.368, 15.531], [1.049, 10.47, 21.552], [8.04, 0.325, 19.376], [9.804, 8.066, 23.562], [2.468, 7.443, 18.015], [4.555, 9.215, 23.137], [1.049, 2.494, 21.745], [0.609, 5.365, 19.451], [6.605, 9.272, 19.379], [9.638, 6.691, 19.95], [6.885, 1.762, 16.158], [6.302, 6.628, 22.04], [4.552, 2.496, 21.747], [9.8, 6.63, 22.038], [6.301, 0.005, 23.515], [2.802, 0.008, 23.505], [9.558, 3.922, 19.448], [2.799, 2.817, 23.56], [0.832, 8.576, 18.549], [4.062, 4.634, 19.19], [8.875, 9.404, 18.103], [9.801, 2.816, 23.563], [8.414, 5.16, 14.725], [10.347, 0.239, 15.235], [6.459, 10.013, 14.531], [0.73, 5.651, 14.709], [3.779, 3.656, 17.524], [1.791, 2.814, 16.56], [5.09, 7.252, 17.229], [7.911, 8.786, 15.208], [6.318, 1.244, 19.912], [0.984, 6.098, 17.583], [7.998, 3.906, 13.247], [7.546, 2.408, 17.154], [0.627, 3.056, 15.892], [0.146, 1.217, 14.342], [7.351, 3.67, 17.528], [0.309, 1.015, 12.993], [3.195, 2.961, 16.528], [3.276, 8.932, 15.857], [0.283, 2.545, 14.692], [6.704, 6.485, 19.835]]}, "structure_after_r2SCAN": {"cell_angstrom": [10.5, 10.5, 29.0], "elements": "Si Si Si O O O O O Si O O O O O O O O O Si O Si O O O Si O O O O O Si O Si O O Si Si O Si Si Si O O O Si O O O Si O O Si O Si Si O O O O O O O O Si O O O Si Si O Si Si Hf O O Hf Hf O Hf O O O O O O Hf O Hf O Hf Hf O O Hf Hf O O O O Hf O O Hf O O O O Hf Hf Hf O Hf O O O O O Hf O O O O O Hf O Hf Hf O Hf O O O Hf O Hf O O O O O Hf O O O O O O O O B Hg O O Hg B B B O O B B O O", "tags": "1010001100100101101101001010101101011000111101100110110100011001010110001221222122211212222212121222111211211122111121211121212211112222212111211111111111111111111", "positions_angstrom": [[4.852, 7.91, 11.5], [5.356, 6.507, 6.053], [5.548, 1.611, 9.4], [4.18, 5.397, 5.892], [1.628, 4.806, 5.82], [1.114, 8.47, 7.987], [4.605, 2.223, 10.551], [4.757, 3.826, 12.603], [8.049, 5.33, 6.265], [6.78, 2.412, 8.717], [3.98, 8.107, 16.321], [6.089, 2.103, 6.201], [2.906, 4.525, 8.116], [2.846, 1.949, 12.461], [0.042, 10.028, 6.188], [7.526, 2.752, 11.688], [5.114, 6.495, 12.276], [6.75, 5.894, 5.459], [2.859, 5.595, 9.326], [5.523, 9.129, 12.293], [1.043, 8.726, 6.395], [5.474, 7.943, 9.997], [2.514, 9.02, 5.835], [9.442, 9.755, 8.521], [0.225, 1.731, 9.717], [4.476, 9.098, 7.739], [3.251, 8.016, 11.322], [7.927, 3.803, 6.773], [2.096, 9.905, 12.538], [8.487, 1.21, 6.97], [0.245, 4.719, 10.594], [1.371, 0.928, 10.515], [0.017, 8.71, 9.145], [0.22, 4.935, 12.193], [3.513, 2.834, 6.179], [1.666, 0.897, 12.107], [7.846, 1.29, 11.103], [0.571, 7.324, 5.734], [4.574, 1.642, 6.552], [4.758, 7.742, 8.573], [4.388, 2.314, 12.15], [9.238, 1.317, 10.259], [6.545, 0.621, 10.258], [5.319, 1.244, 12.998], [0.358, 5.767, 6.173], [0.592, 3.25, 10.077], [0.817, 8.904, 10.517], [5.62, 6.753, 7.635], [9.351, 6.058, 8.699], [1.413, 5.719, 10.051], [9.276, 5.015, 9.929], [4.083, 9.208, 6.158], [3.871, 5.092, 10.484], [1.189, 5.869, 13.161], [9.804, 0.37, 7.392], [9.563, 7.454, 9.436], [4.896, 7.964, 5.434], [0.142, 5.61, 7.794], [4.504, 1.344, 8.157], [7.764, 0.19, 12.338], [2.733, 5.426, 12.903], [0.369, 1.413, 8.097], [4.37, 0.25, 5.734], [4.101, 5.22, 12.088], [9.456, 5.36, 5.438], [1.061, 7.426, 12.681], [3.315, 7.041, 8.739], [1.779, 8.531, 11.759], [6.275, 10.395, 12.923], [8.207, 6.273, 7.585], [3.06, 4.377, 6.493], [7.349, 2.369, 7.181], [5.148, 1.145, 15.582], [9.755, 5.533, 23.353], [6.258, 8.34, 23.409], [9.671, 5.914, 15.95], [1.008, 9.491, 22.978], [9.757, 0.283, 23.354], [8.005, 4.241, 22.982], [4.832, 0.666, 17.398], [1.007, 8.021, 21.587], [1.005, 5.497, 21.395], [2.755, 5.534, 23.349], [4.451, 6.59, 17.891], [8.412, 6.267, 17.585], [2.757, 1.658, 21.879], [8.476, 1.937, 17.744], [8.008, 9.49, 22.982], [6.253, 3.091, 23.41], [6.256, 1.654, 21.884], [1.006, 4.241, 22.977], [8.004, 2.77, 21.596], [10.161, 3.881, 16.526], [2.757, 6.908, 21.879], [7.768, 7.929, 18.567], [4.515, 10.747, 21.396], [1.568, 3.86, 19.045], [2.757, 8.344, 23.404], [4.512, 5.498, 21.397], [4.507, 4.241, 22.98], [2.922, 1.271, 19.747], [2.55, 6.504, 19.622], [0.047, 9.736, 16.668], [8.007, 8.02, 21.593], [6.324, 7.907, 17.01], [9.932, 1.317, 19.775], [8.006, 5.494, 21.399], [4.767, 10.645, 19.268], [0.094, 2.753, 18.308], [1.464, 10.464, 19.399], [4.509, 8.022, 21.591], [9.754, 1.655, 21.882], [1.935, 9.012, 16.111], [5.808, 4.262, 19.49], [3.203, 9.277, 19.005], [3.773, 10.175, 15.019], [8.006, 10.745, 21.4], [7.622, 4.957, 19.107], [6.256, 5.531, 23.356], [9.621, 8.042, 15.749], [0.844, 0.866, 17.702], [3.912, 2.663, 15.413], [1.005, 10.747, 21.395], [7.995, 0.602, 19.216], [9.76, 8.343, 23.405], [2.453, 7.701, 17.86], [4.51, 9.491, 22.98], [1.004, 2.77, 21.588], [0.59, 5.619, 19.312], [6.557, 9.549, 19.212], [9.584, 6.935, 19.787], [6.896, 2.058, 15.946], [6.258, 6.905, 21.883], [4.507, 2.772, 21.59], [9.756, 6.906, 21.881], [6.257, 0.281, 23.358], [2.758, 0.284, 23.348], [9.531, 4.19, 19.286], [2.754, 3.094, 23.403], [0.807, 8.829, 18.406], [4.089, 4.934, 19.077], [8.84, 9.663, 17.943], [9.757, 3.093, 23.407], [8.435, 5.361, 14.573], [10.267, 0.49, 15.116], [6.439, 10.122, 14.521], [0.766, 5.71, 14.68], [3.811, 3.903, 17.445], [1.822, 3.158, 16.437], [5.06, 7.516, 17.053], [7.936, 8.942, 15.124], [6.28, 1.512, 19.759], [0.959, 6.351, 17.444], [8.035, 4.004, 13.189], [7.528, 2.689, 16.982], [0.667, 3.327, 15.743], [0.133, 1.444, 14.231], [7.327, 3.945, 17.375], [0.286, 1.201, 12.882], [3.227, 3.25, 16.42], [3.252, 9.207, 15.715], [0.378, 2.756, 14.554], [6.658, 6.766, 19.684]]}, "run_times": ["melt and quench of 2 cells with the learned potential PET-MAD, 64 runs (163 atoms): 2,008 to 6,392 s each on 4 vCPUs (AMD EPYC, Intel Xeon).", "r²SCAN relaxation, 120 runs (163 atoms): 135 to 1,587 s each on 16 vCPUs (AMD EPYC, Intel Xeon).", "HSE06 single point, 3 runs (163 atoms): 745 to 1,022 s each on 16 vCPUs (Intel Xeon)."]}